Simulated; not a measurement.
{"formula": "GeIrTe", "space_group": "P2_1", "property": "spin–orbit splittings at the band edges", "method": {"name": "r²SCAN with spin–orbit coupling", "program": "dft", "known_error": "In our tests on 11 semiconductors with no atom heavier than tellurium, r²SCAN's split-off energies were typically 5% under the measured ones (in Carrier and Wei, arXiv:cond-mat/0403409), while its gaps are usually too narrow, and its spin splittings have had only one test against measurement (Sakano et al., arXiv:1205.3005)."}, "notes": ["The bands, and so the gap, were made self-consistent with spin–orbit coupling, with no atom moved.", "Coordinates of k are in the reciprocal axes of the conventional cell.", "The remaining notes are on the crystal's structure and ground state.", "With spin–orbit coupling a gap in r²SCAN is usually too narrow, so it needn't be nearer the real one than the gap without."], "caution": "The crystal's structure or ground state is in some doubt; see the notes after the results.", "values": {"r²SCAN_gap_without_the_coupling_eV": 0.74, "r²SCAN_gap_with_the_coupling_eV": 0.58, "valence_top_at": "near k = (0.42, 0, −0.3)", "conduction_bottom_at": "near k = (0.03, 0, −0.43)", "valence_spin_splitting_meV": 260, "conduction_spin_splitting_meV": 150, "conduction_spin_splitting_coefficient_α_eV_Å": 0.93}, "structure": {"cell": {"a": 6.414, "b": 6.376, "c": 6.523, "beta": 114.2}, "sites": [["Ge", "2a", 0.145, 0, 0.1348], ["Ge", "2a", 0.3515, 0.4929, 0.4228], ["Ir", "2a", 0.269, 0.648, 0.0507], ["Ir", "2a", 0.2769, 0.1464, 0.5347], ["Te", "2a", 0.1551, 0.7635, 0.6237], ["Te", "2a", 0.3361, 0.2672, 0.9362]], "relaxed_in": "r²SCAN", "starting_structure": "a calculated one from the Alexandria database"}, "ground_state": {"method": "r²SCAN", "program": "dft", "energy_above_hull_meV_per_atom": 97, "magnetic_order": "none"}, "notes_on_the_results": {"notes": ["Without the coupling, neither edge is a threefold level that lies clear of the other bands, so no split-off energy is given.", "Spins at the valence edge: the band's two branches lie 258 meV apart. The edge lies 0.191 Å⁻¹ from the zone-boundary point k = (0.5, 0, −0.5), where time reversal makes them meet, and 305 meV higher than the band there. That is more than the splitting, so the edge has been moved by something else, and no linear coefficient describes it. Close to that point the band's branches part by 2αk, with α of 1.64 eV Å roughly along [1 0 −1], 0.44 along [1 0 1], and next to nothing at right angles to both, which doesn't count as the edge's.", "Spins at the conduction edge: the band's two branches lie 145 meV apart. The edge lies 0.090 Å⁻¹ from the zone-boundary point k = (0, 0, 0.5), where time reversal makes them meet, and 39 meV lower than the band there. Near that point they part by 2αk, with a linear coefficient α of 0.93 eV Å roughly along [1 0 3] and next to nothing across it. The spins keep mostly to one axis, roughly along [3 0 1]. Their component along it makes up 99% of their squared length, with each direction of k weighted by its splitting squared. Rashba's pattern makes up 40% of the spins' squared length, with the same weights.", "The remaining notes are on the crystal's structure and ground state.", "The crystal lies 97 meV per atom above another structure of this formula, one from Alexandria in space group P2_1/c.", "Without spin–orbit coupling, a narrow gap in r²SCAN of a compound of Sb, Te, Hg or Tl can be too wide as well as too narrow."]}, "run_times": {"this_property": ["r²SCAN+SOC single point with band energies (12 atoms, 72 k-points, with a search for the band edges over many further k-points): 2.0 min on 16 vCPUs (Intel Xeon)."]}}